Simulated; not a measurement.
{"property": "core-level binding energies and their shifts (XPS)", "surface": "bare NiAl(110)", "species": "GeCl4 (germanium tetrachloride), after a reaction on the surface. It is split into Cl3Ge (bonded to the surface's Al and Ni) and Cl (bonded to the surface's Al and Ni). Within the adsorbate 1 Ge–Cl bond opened.", "structure_from": "r²SCAN+rVV10 in our DFT code relaxed it, after a search with a learned potential. That search was for the whole adsorbate and met this product on the way, so other products may lie lower, and the barrier to it wasn't calculated. In that functional it lies at -2.49 eV from the clean slab and the free adsorbate.", "series": ["Core levels of the products of the adsorption of the compounds MCl4 on bare NiAl(110), changing the central atom M", "Core levels of the products of the adsorption of GeCl4 on bare silicides and aluminides, changing the compound"], "slab": "The slab was cut from the bulk crystal, with 4 atomic layers. The lowest 2 are held at the bulk's places. Here its cell has 32 Ni, 32 Al, Ge and 4 Cl in all, on 0.92 nm², which makes 1.08 of the added species per nm².", "definition": "A binding energy is the energy that takes one electron out of that atom's core shell, with the other electrons relaxed and the nuclei held, as in the main line of an X-ray photoelectron spectrum (XPS). It counts from the Fermi level. For a shift from a gas, the clean face's work function is added. A shift is this line less the other, so that a positive one is a higher binding energy. Its initial-state part is the change in the depth of the shell's Kohn–Sham level without a hole, and its final-state part is the rest, which is negative where the hole is better screened. Satellites, multiplets and vibrations are left out.", "method": "Plane-wave PAW DFT in VASP 6.6.1, in r²SCAN, RPBE and PBEsol, all on that one structure, with a cutoff of 450 eV, real-space projectors, Gaussian smearing of 0.15 eV, a Γ-centred 3×3 mesh, and the Coulomb kernel cut off across the vacuum. The PAW files are Ni, Al_GW, Ge_d and Cl_GW. Each energy is the difference of two self-consistent total energies, with and without the hole (ΔSCF). The hole is spherical and has no spin, and the rest of the core is frozen. The runs have no spin. The electron goes to the Fermi level. Our own classical correction, for a charge and its mirror image with the calculated dipole, takes out the repulsion of the hole's periodic images. Ge's 3d shell is in the valence, so a hole in its 3p shell stands in for one in 3d. Charges are Bader's, from critic2, and count the hole's own. They're only a rough guide to a shift, since a hole makes its atom's basin swell, and the border between two atoms of one element moves easily. So a species' gain of Bader electrons overstates what the hole draws from the slab, most of all where its atom is bonded to the surface. A bond here is a distance within about 0.4 Å of the sum of two covalent radii.", "scale": "The calculation gives only differences, so each functional is made to match one measured line of each element, which no shift depends on: Ge 3d5/2 at 36.85 eV in GeH4 gas (our estimate from the unresolved doublet's 36.9 eV in Perry and Jolly, 1973, on a later calibration); Cl 2p3/2 at 207.39 eV in HCl gas (as given by Beach, 1985); Ni 2p3/2 at 852.8 eV from the Fermi level in NiAl (as given by Hsu et al., 1988); Al 2p3/2 at 72.7 eV from the Fermi level in aluminium (as given by Preobrajenski et al., 2021).", "known_errors": "Our lab check was on faces of metals, clean and with atoms or small molecules. r²SCAN missed 19 measured shifts of the substrate's own top atoms by 0.07 eV on average, or 20% of their mean size (RPBE by 0.06 eV and PBEsol by 0.06 eV), and by 0.1 at most, and had the right sign in 15 of the 15 of 0.2 eV or more. It missed 34 binding energies by 0.20 eV on average, or 0.05% (RPBE by 0.26 eV and PBEsol by 0.27 eV), and by 0.7 at most. In a change of those from one species or surface to another it missed by 0.29 eV, or 23% of the changes' mean size. That met our own marks. It had no case like this one, with such a species on this sort of substrate, so these values' errors may be larger. The scale of Al is set in a metallic crystal, and carries over to other materials less well. On such scales r²SCAN's binding energies of gases were off from measurements by -0.1 to +0.1 eV for Sn, -1.2 to -0.3 eV for Ti, -1.1 to -0.3 eV for Cr, +0.3 to +0.4 eV for Fe and +0.2 to +0.9 eV for Co (at most 0.3%), and no other element was tested. A distance between such a line and another element's has that error too, and shifts between like compounds should be surer. On the molecules by which we chose the PAW files, r²SCAN's shifts differed on average from those of all-electron PySCF, whose whole core relaxes, by 0.04 eV for Ge (1%; 5 molecules; 0.10 eV in the final-state part alone), 0.09 eV for Cl (3%; 7 molecules; 0.03 eV in the final-state part alone), 0.08 eV for Ni (8%; 3 molecules; 0.23 eV in the final-state part alone) and 0.15 eV for Al (6%; 6 molecules; 0.09 eV in the final-state part alone). In tests on Al, Cu or Ru, a line moved by 0.02 eV on average and 0.07 at most with the holes twice as far apart, at the same coverage (6 holes, in PBEsol); by 0.01 eV on average and 0.02 at most with a finer k-mesh (6 holes, in PBEsol); by 0.04 eV on average and 0.14 at most with a cutoff of 600 eV and exact projectors (6 holes, in r²SCAN). At the top of a tall species the holes' distance moved one by 0.11 eV. No thicker slab of a metal was tested. No shift of a surface species from a free molecule was checked against measurements, and such a one also has the error of the face's vacuum level. The lines are for this coverage, and include the field of the species in the other cells. In three PBEsol tests outside metals, a quarter of the coverage moved a line by 0.14 to 0.37 eV, or 14 to 27% of the species' change to the vacuum level. A line also depends on its structure: bonds 0.02 Å shorter moved one molecule's Hf 4f by 0.22 eV.", "substrate": {"about": "Its own lines are of a hole in a supercell of 128 atoms of the bulk crystal, at the slab's calculated lattice. The scales' crystals have lattices of their own, so even a pure metal's line can differ a little from the one that sets its scale.", "binding_energy_eV": {"Ni 2p3/2": {"r²SCAN": 852.87, "RPBE": 852.87, "PBEsol": 852.87}, "Al 2p3/2": {"r²SCAN": 72.42, "RPBE": 72.48, "PBEsol": 72.46}}, "clean_face's_work_function_eV": {"r²SCAN": 4.83, "RPBE": 4.62, "PBEsol": 4.81}, "work_function_with_the_species_in_r²SCAN_eV": 5.13}, "lines": [{"line": "Ge 3d5/2", "atom": "Ge1", "which_is": "Ge in Cl3Ge, bonded to 3 Cl, and to Ni of the surface", "atoms_like_it_with_itself": 1, "bond_lengths_ang": {"Cl": [2.16, 2.31, 2.31], "surface Ni": [2.22]}, "height_over_the_clean_face's_outermost_heavy_atom_ang": 2.1, "binding_energy_eV": {"r²SCAN": 30.55, "RPBE": 30.54, "PBEsol": 30.48}, "shifts": [{"from": "free GeCl4's Ge bonded to 4 Cl", "eV": {"r²SCAN": -4.04, "RPBE": -4.07, "PBEsol": -3.96}, "initial-state_part_in_r²SCAN_eV": -1.16, "final-state_part_in_r²SCAN_eV": -2.88}], "in_r²SCAN": {"bader_charge_without_and_with_the_hole_e": [1.16, 1.07], "species'_gain_of_bader_electrons_with_the_hole": 0.91, "correction_for_the_hole's_images_already_included_eV": 0.0}}, {"line": "Cl 2p3/2", "atom": "Cl2", "which_is": "Cl, bonded to Al and 2 Ni of the surface", "atoms_like_it_with_itself": 1, "bond_lengths_ang": {"surface Al": [2.31], "surface Ni": [2.43, 2.49]}, "height_over_the_clean_face's_outermost_heavy_atom_ang": 1.7, "binding_energy_eV": {"r²SCAN": 198.88, "RPBE": 198.9, "PBEsol": 198.95}, "shifts": [{"from": "free GeCl4's Cl bonded to Ge", "eV": {"r²SCAN": -2.81, "RPBE": -2.89, "PBEsol": -2.74}, "initial-state_part_in_r²SCAN_eV": 0.22, "final-state_part_in_r²SCAN_eV": -3.03}], "in_r²SCAN": {"bader_charge_without_and_with_the_hole_e": [-0.7, -0.13], "species'_gain_of_bader_electrons_with_the_hole": 0.5, "correction_for_the_hole's_images_already_included_eV": 0.0}}, {"line": "Cl 2p3/2", "atom": "Cl3", "which_is": "Cl in Cl3Ge, bonded to Ge, and to Al of the surface", "atoms_like_it_with_itself": 2, "bond_lengths_ang": {"Ge": [2.31], "surface Al": [2.58]}, "height_over_the_clean_face's_outermost_heavy_atom_ang": 2.6, "binding_energy_eV": {"r²SCAN": 198.72, "RPBE": 198.7, "PBEsol": 198.73}, "shifts": [{"from": "free GeCl4's Cl bonded to Ge", "eV": {"r²SCAN": -2.98, "RPBE": -3.09, "PBEsol": -2.97}, "initial-state_part_in_r²SCAN_eV": -0.23, "final-state_part_in_r²SCAN_eV": -2.75}], "in_r²SCAN": {"bader_charge_without_and_with_the_hole_e": [-0.64, -0.04], "species'_gain_of_bader_electrons_with_the_hole": 0.6, "correction_for_the_hole's_images_already_included_eV": -0.02}}, {"line": "Cl 2p3/2", "atom": "Cl4", "which_is": "Cl in Cl3Ge, bonded to Ge", "atoms_like_it_with_itself": 1, "bond_lengths_ang": {"Ge": [2.16]}, "height_over_the_clean_face's_outermost_heavy_atom_ang": 3.8, "binding_energy_eV": {"r²SCAN": 198.69, "RPBE": 198.67, "PBEsol": 198.67}, "shifts": [{"from": "free GeCl4's Cl bonded to Ge", "eV": {"r²SCAN": -3.01, "RPBE": -3.12, "PBEsol": -3.03}, "initial-state_part_in_r²SCAN_eV": -0.63, "final-state_part_in_r²SCAN_eV": -2.38}], "in_r²SCAN": {"bader_charge_without_and_with_the_hole_e": [-0.52, 0.05], "species'_gain_of_bader_electrons_with_the_hole": 0.69, "correction_for_the_hole's_images_already_included_eV": -0.07}}, {"line": "Ni 2p3/2", "atom": "Ni5", "which_is": "surface Ni bonded to 6 Al and 4 Ni, and to Ge of the species", "atoms_like_it_with_itself": 1, "bond_lengths_ang": {"Al": [2.43, 2.44, 2.45, 2.49, 2.52, 2.57], "Ni": [2.76, 2.76, 2.91, 2.94], "species Ge": [2.22]}, "height_over_the_clean_face's_outermost_heavy_atom_ang": -0.1, "binding_energy_eV": {"r²SCAN": 853.35, "RPBE": 853.29, "PBEsol": 853.27}, "shifts": [{"from": "the substrate's own line", "eV": {"r²SCAN": 0.48, "RPBE": 0.42, "PBEsol": 0.4}, "initial-state_part_in_r²SCAN_eV": 0.48, "final-state_part_in_r²SCAN_eV": 0.0}], "in_r²SCAN": {"bader_charge_without_and_with_the_hole_e": [-1.75, -0.96], "correction_for_the_hole's_images_already_included_eV": 0.0}}, {"line": "Al 2p3/2", "atom": "Al6", "which_is": "surface Al bonded to 6 Ni and 4 Al, and to Cl of the species", "atoms_like_it_with_itself": 3, "bond_lengths_ang": {"Ni": [2.45, 2.49, 2.52, 2.56, 2.57, 2.57], "Al": [2.81, 2.94, 2.98, 2.99], "species Cl": [2.58]}, "height_over_the_clean_face's_outermost_heavy_atom_ang": 0.1, "binding_energy_eV": {"r²SCAN": 72.82, "RPBE": 72.86, "PBEsol": 72.86}, "shifts": [{"from": "the substrate's own line", "eV": {"r²SCAN": 0.4, "RPBE": 0.39, "PBEsol": 0.4}, "initial-state_part_in_r²SCAN_eV": 0.62, "final-state_part_in_r²SCAN_eV": -0.22}], "in_r²SCAN": {"bader_charge_without_and_with_the_hole_e": [1.68, 0.18], "range_of_the_like_atoms'_initial-state_shifts_from_this_one_eV": [-0.03, 0.02], "correction_for_the_hole's_images_already_included_eV": 0.0}}, {"line": "Ni 2p3/2", "atom": "Ni7", "which_is": "surface Ni bonded to 6 Al and 4 Ni, and to Cl of the species", "atoms_like_it_with_itself": 2, "bond_lengths_ang": {"Al": [2.38, 2.42, 2.45, 2.51, 2.52, 2.6], "Ni": [2.75, 2.79, 2.86, 2.88], "species Cl": [2.49]}, "height_over_the_clean_face's_outermost_heavy_atom_ang": -0.2, "binding_energy_eV": {"r²SCAN": 852.45, "RPBE": 852.45, "PBEsol": 852.46}, "shifts": [{"from": "the substrate's own line", "eV": {"r²SCAN": -0.42, "RPBE": -0.42, "PBEsol": -0.41}, "initial-state_part_in_r²SCAN_eV": -0.37, "final-state_part_in_r²SCAN_eV": -0.05}], "in_r²SCAN": {"bader_charge_without_and_with_the_hole_e": [-1.41, -0.63], "range_of_the_like_atoms'_initial-state_shifts_from_this_one_eV": [0.0, 0.05], "correction_for_the_hole's_images_already_included_eV": 0.0}}], "agreement_of_the_functionals": {"shifts_whose_sign_they_agree_on": 7, "shifts_whose_sign_they_disagree_on": 0, "their_mean_span": "0.08 eV, or 4% of the shifts' mean size"}, "clean_face's_top_atoms'_binding_energies_in_r²SCAN_eV": ["Al bonded to 6 Ni and 4 Al, 0.0 Å deep: 72.25", "Ni bonded to 6 Al and 4 Ni, 0.2 Å deep: 852.50", "Al bonded to 8 Ni and 6 Al, 2.1 Å deep: 72.27", "Ni bonded to 8 Al and 6 Ni, 2.1 Å deep: 852.83"], "structure": {"about": "In Å, with z along the outward normal. The atoms with lines are numbered, and the rest of the species and the slab's nearest atoms follow.", "cell_ang": [[11.43, 0.0, 0.0], [-5.715, 8.082, 0.0], [0.0, 0.0, 20.0]], "atoms": ["Ge1 0.00 0.00 0.00", "Cl2 1.72 -3.43 -0.36", "Cl3 -1.35 -1.79 0.55", "Cl4 1.36 0.02 1.67", "Ni5 0.26 0.00 -2.20", "Al6 -1.27 -2.06 -2.00", "Ni7 0.23 -4.08 -2.25", "Cl -1.37 1.78 0.56", "Al 1.71 -1.94 -2.13", "Al -1.19 -4.06 -4.16", "Al 1.66 -4.05 -4.19", "Ni 3.09 -4.08 -2.26", "Al 1.67 -0.01 -4.19", "Al -1.19 -0.02 -4.17", "Ni -2.65 -4.06 -2.29", "Al -1.20 -6.07 -2.07", "Ni -2.68 -0.03 -2.33", "Al 1.71 2.01 -2.11", "Al 1.63 -6.15 -2.16", "Al -1.21 2.03 -1.98", "Ni 0.22 -2.02 -4.08", "Ni -2.63 -2.04 -4.19", "Ni 0.22 1.97 -4.13", "Ni 0.23 -6.06 -4.20", "Al -4.08 -2.04 -2.09", "Ni 3.16 -0.01 -2.31"]}, "run_times": ["the ground state of a slab in VASP, in PBEsol and then RPBE and then r²SCAN (69 atoms): 956 s on 16 vCPUs (AMD EPYC).", "a core hole of a slab in VASP, in PBEsol and then RPBE and then r²SCAN, 7 runs (69 atoms): 814 to 1,435 s each on 16 vCPUs (AMD EPYC)."]}